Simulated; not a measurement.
{"material": "amorphous Sn₁₅Te₇₈Se₇", "nominal_atomic_percent": {"Se": 7.0, "Sn": 15.0, "Te": 78.0}, "how_its_cells_were_made": "A learned potential (a NEP) cooled 6 melts of about 100 atoms (starting temperature 1200 K) at 0.7 K/ps, under 0.3 GPa, and another, PET-MAD, annealed them. VASP, in r²SCAN+rVV10 without spin, then relaxed each glass's atoms and volume at 0 K. The melts were cooled under a load, which was chosen to bring six trial glasses near their measured densities. So fast a quench leaves more disorder than a real glass has, and the composition may really crystallise or unmix.", "cell": "Number 1 of 6. One cell's values scatter about the glass's.", "atoms_in_the_cell": {"Se": 7, "Sn": 15, "Te": 78}, "structure": {"method": "A learned potential's quench, last relaxed in r²SCAN+rVV10 by our DFT code.", "cubic_cell_side_angstrom": 15.174, "positions_angstrom": {"Se": [[15.09, 2.73, 14.78], [14.02, 14.27, 0.52], [9.32, 2.69, 0.83], [0.61, 11.24, 13.86], [0.48, 7.75, 11.66], [2.97, 6.17, 8.84], [14.45, 5.92, 8.29]], "Sn": [[1.41, 6.91, 6.6], [12.14, 1.22, 0.39], [1.14, 0.34, 15.07], [3.18, 8.48, 11.79], [13.95, 8.39, 9.58], [9.07, 1.21, 3.07], [9.43, 0.33, 10.49], [15.04, 3.05, 2.18], [8.2, 5.19, 1.52], [1.98, 9.76, 1.41], [13.79, 13.14, 13.16], [10.84, 3.7, 13.43], [12.69, 6.58, 6.5], [7.24, 1.54, 14.59], [13.92, 9.28, 13.19]], "Te": [[1.84, 1.16, 2.73], [0.35, 2.85, 6.28], [3.87, 4.0, 8.0], [9.2, 6.66, 7.59], [8.6, 14.0, 14.21], [2.92, 8.45, 4.02], [14.31, 8.45, 0.86], [1.26, 0.35, 5.54], [10.76, 4.63, 6.09], [0.89, 14.96, 12.08], [3.39, 13.33, 12.0], [9.31, 6.14, 13.99], [1.41, 12.02, 3.99], [13.73, 12.74, 7.23], [6.59, 6.0, 13.33], [9.51, 15.17, 6.29], [11.09, 5.5, 2.71], [12.57, 2.17, 3.17], [7.62, 12.16, 8.97], [2.52, 4.38, 5.04], [11.15, 15.06, 12.75], [5.71, 4.22, 0.07], [13.47, 11.27, 10.59], [12.88, 5.26, 11.95], [3.15, 12.01, 6.25], [3.24, 7.83, 14.75], [0.89, 9.64, 7.88], [6.83, 4.86, 8.15], [4.86, 0.83, 6.34], [1.55, 13.75, 8.05], [5.94, 7.1, 9.6], [11.52, 11.61, 3.98], [8.8, 9.59, 0.72], [3.59, 13.48, 2.96], [10.23, 13.49, 8.45], [12.76, 13.91, 4.92], [5.7, 9.03, 7.09], [8.12, 9.39, 13.16], [10.84, 11.13, 11.39], [5.21, 2.49, 3.13], [13.49, 1.53, 11.88], [11.76, 11.17, 14.24], [2.37, 2.05, 9.9], [4.75, 6.32, 3.99], [13.49, 0.28, 9.37], [14.19, 10.11, 5.86], [6.48, 0.24, 2.05], [7.11, 13.93, 11.06], [14.39, 7.38, 4.46], [5.01, 10.85, 0.42], [8.07, 2.66, 11.99], [7.3, 12.66, 4.92], [4.79, 10.91, 8.89], [6.86, 7.97, 1.89], [1.03, 4.15, 11.1], [9.42, 11.06, 5.76], [8.02, 7.49, 4.62], [7.29, 4.02, 4.1], [10.54, 8.12, 3.73], [11.75, 7.75, 11.69], [11.45, 8.74, 7.74], [12.52, 2.36, 7.82], [10.23, 2.79, 9.33], [10.22, 14.21, 1.37], [8.54, 7.9, 10.23], [3.11, 4.4, 12.92], [13.91, 11.18, 1.27], [4.68, 0.68, 13.25], [1.72, 11.05, 11.42], [12.26, 5.56, 0.14], [5.35, 10.58, 4.62], [4.16, 14.71, 8.75], [5.26, 2.46, 11.18], [1.41, 5.4, 2.49], [5.58, 10.74, 12.9], [7.41, 1.49, 7.38], [3.31, 13.39, 0.19], [1.3, 5.83, 14.58]]}}, "density": {"method": "The volume that VASP's r²SCAN+rVV10 gave after the learned potential's quench.", "known_error": "It was about 4% under the measured density in 32 chalcogenide glasses and films.", "g_per_cm3": 5.84}, "thermal_conductivity": {"method": "Calculated by the harmonic theory of Allen and Feldman, in r²SCAN+rVV10 without spin, by our plane-wave PAW DFT code. That relaxed the cell's atoms again at its volume, to 0.003 eV/Å, and found its force constants by perturbation theory, at 300 eV and Γ. They were interpolated to 4×4×4 wavevectors. The long-ranged forces of the Born charges are left out in this cell, where the filled and empty levels at that k-point, which may be a defect's, lie within 0.5 eV, and the levels there are smeared by 0.05 eV. A mode's diffusivity sums its couplings to the others by the heat flux, and we gave that sum's delta function a Gaussian's standard deviation of 0.26 meV, which is four spacings of the lower half of the modes. The modes have Bose–Einstein statistics, and the structure is frozen at every temperature. Anharmonicity, the long free paths of sound waves, any electrons' heat and a film's interfaces are left out.", "known_error": "It usually reads low, and it failed its check on changes. For about 35 chalcogenide glasses and films at room temperature, it gave a median of about 0.75 of the measured value, and 0.6 to 1.15 for eight in ten. Most bulk selenides read about 0.7, as did Ge₂Sb₂Te₅, the best-measured film, while one laboratory's films and two Te-rich glasses mostly read high. It followed the changes among bulk Ge–Ga–Se glasses, but among like tellurides it did worse than assuming none. Other temperatures are unchecked, and many such glasses soften or crystallise below 600 K.", "at_300_k_w_per_m_k": 0.143, "along_x_y_and_z_at_300_k_w_per_m_k": [0.151, 0.134, 0.143], "by_temperature_w_per_m_k": {"100 K": 0.135, "150 K": 0.14, "200 K": 0.141, "250 K": 0.142, "300 K": 0.143, "400 K": 0.143, "500 K": 0.143, "600 K": 0.143}}, "run_times": ["r²SCAN+rVV10 relaxation, perturbation theory and Allen–Feldman sums in our DFT code (100 atoms): 3,549 s on 16 vCPUs (AMD EPYC)."]}